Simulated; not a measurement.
{"formula": "Na4Pt3TiO8", "space_group": "C2/m", "property": "point defect", "of": {"defect": "F on O's site", "site": ["O", "8j", 0.0395, 0.2603, 0.3245]}, "method": {"name": "HSE06 supercell at one k-point, with the atoms held where r²SCAN left them after a search in PBEsol, and corrected for its size", "program": "VASP 6.6.1, with our DFT code for the band gap and the permittivities, and pydefect 0.10.1 for the correction"}, "notes": ["Only the nearest neighbours are listed, so longer bonds may be left out."], "caution": "Some of these results are doubtful; see the notes after them.", "values": {"host_band_gap_eV": 2.17, "stable_charges": [1, 0, -1], "transition_levels": [{"charges": "+1/0", "above_valence_band_eV": 1.14, "below_conduction_band_eV": 1.02}, {"charges": "0/-1", "above_valence_band_eV": 1.23, "below_conduction_band_eV": 0.94}]}, "structure": {"cell": {"a": 11.899, "b": 5.984, "c": 6.011, "beta": 114.91}, "sites": [["Na", "2a", 0, 0, 0], ["Na", "2b", 0, 0.5, 0], ["Na", "4f", 0.25, 0.25, 0.5], ["Pt", "2c", 0, 0, 0.5], ["Pt", "4e", 0.25, 0.25, 0], ["Ti", "2d", 0, 0.5, 0.5], ["O", "4i", 0.1839, 0, 0.7488], ["O", "4i", 0.3163, 0, 0.2503], ["O", "8j", 0.0395, 0.2603, 0.3245]], "relaxed_in": "r²SCAN", "starting_structure": "a calculated one from the Alexandria database"}, "ground_state": {"method": "r²SCAN", "program": "our DFT code", "energy_above_hull_meV_per_atom": 88, "magnetic_order": "none"}, "notes_on_the_results": {"notes": ["Charges from +1 to −1 were calculated, in a supercell of 80 atoms whose images lie 10.5 Å apart. There, at one mean-value k-point, away from Γ, VASP relaxed 13 defect structures with PBEsol, and then, with r²SCAN, the best at each charge that the defect held. A relaxation stops, often at its first step in the second functional, once it is predicted to gain under 4 meV more in the first or 8 meV in the second, and that gain is counted. One that runs out of steps may have up to 50 meV left. The size correction (after Kumagai and Oba) uses a static permittivity of 10 to 25 by axis. Of three sites it is on the one that is lowest at a charge of +1, by 0.80 and 1.66 eV in PBEsol. Its other charges were started only there, and on another site its levels may differ.", "VASP then ran HSE06 on three of the defect's structures and on the perfect cell, with the atoms held. Those are the states that were stable in r²SCAN or might become so, and the hybrid hasn't tested any other charge. The valence-band top is the perfect cell's highest level, moved by r²SCAN's step from its k-point to the true top, and the gap of 2.2 eV is HSE06's by our DFT code. These values leave out spin–orbit coupling, which narrows the ground state's gap by 0.02 eV.", "As the Fermi level rises through the gap, the defect's charge goes from +1 to 0, then −1. (+1/0) lies 1.14 eV above the valence-band top and 1.02 eV below the conduction-band bottom. (0/−1) lies 1.23 eV above the valence-band top and 0.94 eV below the conduction-band bottom.", "Counting from the valence-band top, the study from r²SCAN's energies, in the same gap, has (+1/0) at 1.17 eV; (0/−1) at 1.25 eV.", "At a charge of +1, it has 1 Pt at 2.13 Å, 3 Na at 2.23 to 2.34 Å and 1 Ti at 2.32 Å, where O had 1 Ti at 1.95 Å, 1 Pt at 2.04 Å and 3 Na at 2.27 to 2.38 Å. At a charge of 0, with one unpaired electron and 64% of the atoms' spin on one Pt, it has 3 Na at 2.11 to 2.38 Å, 1 Ti at 2.18 Å and 1 Pt at 2.46 Å, where O had 1 Ti at 1.95 Å, 1 Pt at 2.04 Å and 3 Na at 2.27 to 2.38 Å, and lies 0.4 Å off the site. At a charge of −1, it has 3 Na at 2.05 to 2.49 Å, 1 Ti at 2.06 Å and 1 O at 2.50 Å, where O had 1 Ti at 1.95 Å, 1 Pt at 2.04 Å and 3 Na at 2.27 to 2.38 Å (of which 1 Pt is now 2.79 Å away), and lies 0.8 Å off the site.", "The charge 0 is stable by only 0.05 eV, which is within this method's error, so it may not be stable at all.", "The remaining notes are on the crystal's structure and ground state.", "In our tests on compounds of Rh, Ir, Pd, Pt or Au with oxygen or a halogen, so narrow a gap in r²SCAN was typically 45 to 65% narrower than HSE06's, which may itself be too wide."], "on_the_method": {"known_error": "Twenty donors' levels were 0.13 eV from measured ones on average, but the eight deeper than 0.1 eV were 0.3 off and the worst 1.2."}}, "run_times": {"this_property": ["Our DFT code, r²SCAN single point (16 atoms, 48 k-points): 20 s on 4 vCPUs (Intel Xeon).", "Our DFT code, HSE06 single point with band energies (16 atoms, 100 k-points, bands at 1 k-point): 60 s on 16 vCPUs (AMD EPYC).", "Our DFT code, r²SCAN single point with band energies (16 atoms, 5×5×5 k-mesh, bands at 4 k-points): 26 s on 4 vCPUs (Intel Xeon).", "Our DFT code, r²SCAN DFPT Γ-point phonons, permittivity and Born charges with their ground state (16 atoms, 120 k-points, further k-points of its own for the field's response): 77 s on 16 vCPUs (AMD EPYC).", "pydefect, finite-size charge corrections, 14 runs: 1 to 2 s each on 4 vCPUs, summing to 27 s.", "Its runs, timed or not, include those on the perfect crystal, and the semilocal search for the defect's structures."]}}